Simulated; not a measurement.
{"formula": "HfTiN", "space_group": "Cmmm", "property": "plasma frequency and Fermi velocity", "method": {"name": "r²SCAN", "program": "The DFT code and BoltzTraP2 26.3.1", "known_error": "In our tests on 28 metals, its plasma frequencies missed the measured ones by 13% in the median and were mostly too high, most of all in the magnets Fe and FeSn, at 1.7 and 2.6 times the measured."}, "notes": ["BoltzTraP2 interpolated the bands from 1001 irreducible k-points. The sums over the Fermi surface are at 300 K, without spin–orbit coupling. The plasma frequency is Drude's, unscreened. All electrons are taken to have one mean free path λ, which isn't calculated. Correlations that make electrons heavier are left out."], "structure": {"cell": {"a": 7.005, "b": 7.522, "c": 3.144}, "sites": [["Hf", "4i", 0, 0.2916, 0], ["Ti", "4h", 0.1986, 0, 0.5], ["N", "2a", 0, 0, 0], ["N", "2c", 0.5, 0, 0.5]], "relaxed_in": "r²SCAN", "starting_structure": "a calculated one from the Open Quantum Materials Database"}, "values": {"plasma_frequency_eV": 3.75, "rms_fermi_velocity_1e5_m_per_s": 4.23, "resistivity_times_mean_free_path_1e-16_ohm_m2": 15.1, "lowest_plasma_frequency_eV": 2.86, "highest_plasma_frequency_eV": 5.05, "resistivity_times_mean_free_path_along_best_axis_1e-16_ohm_m2": 8.27, "resistivity_times_mean_free_path_along_worst_axis_1e-16_ohm_m2": 26.5}, "ground_state": {"method": "r²SCAN", "program": "dft", "energy_above_hull_meV_per_atom": 19, "magnetic_order": "none"}, "notes_on_the_results": {"notes": ["The plasma frequency is 5.05 eV along c, 2.93 along a and 2.86 along b, with a root mean square of 3.75. On their own k-mesh, these sums have 0.42 states per eV and atom at the Fermi level.", "The resistivity times λ is 8.27 × 10⁻¹⁶ Ω m² along c, 25.4 along a and 26.5 along b, with a harmonic mean of 15.1."]}, "run_times": {"this_property": ["r²SCAN single point with band energies, 3 runs (6 atoms, 576 k-points): from 16 s (bands at 155 k-points) to 24 s (bands at 320 k-points) on 4 vCPUs (AMD EPYC), summing to 59 s.", "r²SCAN single point with band energies, 2 runs (6 atoms, 576 k-points): 10 s (bands at 427 k-points) and 14 s (bands at 1,001 k-points) on 16 vCPUs (AMD EPYC).", "BoltzTraP2, band interpolation and Boltzmann transport, 3 runs (6 atoms, 6 bands): from 6 s (155 irreducible k-points) to 10 s (1,001 irreducible k-points) on 4 vCPUs (AMD EPYC), summing to 23 s.", "Together these used 12 vCPU-minutes."]}}